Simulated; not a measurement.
{"material": "amorphous Si₄₅H₄₀N₁₅ at 2.065 g/cm³", "nominal_atomic_percent": {"H": 40.0, "N": 15.0, "Si": 45.0}, "how_its_cells_were_made": "Learned potentials (NEPs) cooled 6 melts of about 140 atoms (starting temperature 2700 to 3100 K) at 5.9 to 27 K/ps, at the stated density. Of several coolings of each, the amorphous one of lowest energy was annealed by the learned potential PET-MAD. The amorphous ones were 3 from NEP89 and 3 from the NEP fitted to PBEsol. VASP, in r²SCAN+rVV10 without spin, then relaxed each glass's atoms at 0 K. Springs hindered gas molecules from forming while it was hot. The density is an input. So fast a quench leaves far more dangling bonds than a real film has, and the composition may really crystallise or unmix.", "cell": "Number 2 of 6. One cell's values scatter about the glass's.", "atoms_in_the_cell": {"H": 57, "N": 21, "Si": 64}, "structure": {"method": "A learned potential's quench, last relaxed in r²SCAN+rVV10 by our DFT code.", "cubic_cell_side_angstrom": 12.0, "positions_angstrom": {"H": [[1.13, 9.95, 9.04], [2.89, 4.97, 7.31], [4.34, 3.4, 6.3], [4.79, 10.79, 5.66], [10.93, 2.61, 11.51], [10.03, 11.58, 5.82], [8.68, 7.93, 9.81], [6.07, 7.11, 1.2], [7.09, 6.47, 3.31], [8.93, 5.68, 10.01], [11.41, 11.96, 8.88], [11.05, 8.2, 3.64], [7.04, 3.28, 7.27], [3.76, 7.83, 7.29], [4.74, 2.79, 4.43], [10.7, 8.49, 1.29], [5.65, 2.83, 1.86], [0.43, 9.8, 2.17], [9.52, 6.62, 6.5], [3.68, 0.97, 5.69], [3.4, 9.66, 8.25], [5.9, 7.22, 5.78], [5.89, 8.3, 2.85], [4.75, 7.42, 9.57], [7.6, 3.98, 1.11], [6.99, 2.3, 3.93], [6.34, 2.0, 11.87], [5.16, 2.23, 8.34], [0.14, 2.35, 1.75], [11.78, 2.49, 9.36], [10.65, 7.33, 10.25], [9.96, 0.79, 8.86], [10.2, 10.49, 7.81], [6.93, 6.46, 9.76], [2.65, 8.26, 9.65], [3.71, 5.88, 5.36], [9.16, 8.89, 7.02], [4.8, 8.98, 4.7], [11.63, 10.92, 4.17], [2.69, 9.88, 1.0], [9.18, 7.0, 4.16], [10.87, 9.28, 5.69], [5.87, 5.81, 11.11], [1.71, 11.4, 0.18], [11.99, 9.6, 11.46], [7.71, 8.24, 4.46], [9.15, 4.0, 11.73], [9.2, 9.94, 4.64], [9.71, 5.56, 0.99], [11.53, 8.73, 7.64], [1.96, 6.35, 6.83], [8.1, 6.74, 11.9], [10.77, 10.24, 9.48], [2.9, 10.68, 6.72], [5.06, 5.16, 8.81], [0.27, 0.19, 2.3], [7.07, 4.15, 10.5]], "N": [[5.39, 11.3, 8.2], [8.75, 1.24, 11.1], [9.98, 1.54, 1.65], [7.08, 10.52, 3.51], [7.41, 1.05, 8.64], [9.35, 9.84, 11.53], [7.54, 0.23, 1.45], [9.16, 3.25, 9.21], [11.28, 0.05, 11.41], [5.28, 10.59, 1.24], [6.78, 8.9, 11.37], [0.4, 11.15, 6.69], [8.14, 8.57, 1.79], [4.36, 9.93, 10.54], [6.04, 1.11, 6.09], [6.47, 11.63, 10.88], [7.39, 10.72, 6.29], [8.8, 0.55, 4.08], [7.8, 10.14, 8.98], [9.96, 10.81, 2.12], [5.25, 0.54, 3.28]], "Si": [[0.27, 7.39, 3.92], [10.87, 10.43, 10.94], [8.2, 11.0, 4.75], [9.94, 4.02, 7.86], [2.32, 7.78, 6.88], [0.71, 3.85, 4.03], [11.74, 5.57, 5.38], [3.17, 2.6, 1.51], [3.7, 10.26, 2.0], [5.71, 10.26, 11.59], [10.83, 10.52, 6.49], [8.08, 4.2, 4.93], [7.21, 8.84, 3.21], [7.83, 9.42, 7.38], [0.8, 8.64, 8.42], [2.46, 0.83, 4.84], [3.56, 0.59, 2.78], [11.83, 5.33, 8.0], [6.33, 5.23, 3.66], [7.25, 0.84, 11.85], [6.22, 4.19, 1.63], [1.42, 4.29, 11.29], [4.86, 5.28, 0.05], [0.04, 6.99, 9.8], [3.64, 3.47, 11.3], [1.12, 2.43, 0.58], [9.53, 9.4, 1.22], [11.61, 10.92, 2.69], [6.4, 1.98, 7.57], [0.69, 6.06, 1.97], [2.21, 0.47, 9.26], [8.19, 9.21, 10.39], [3.88, 8.46, 3.63], [5.81, 11.43, 6.5], [10.7, 2.8, 2.71], [0.81, 3.58, 9.18], [6.79, 11.54, 9.19], [11.02, 2.2, 6.61], [8.45, 5.59, 6.79], [5.77, 6.47, 8.87], [6.73, 7.29, 7.01], [5.76, 1.7, 4.46], [1.31, 6.53, 11.78], [1.01, 0.43, 11.37], [3.49, 7.15, 0.59], [1.91, 8.72, 4.81], [9.03, 0.29, 2.34], [6.27, 11.49, 2.36], [1.79, 10.84, 5.74], [9.73, 5.63, 4.16], [10.58, 5.02, 2.08], [8.55, 4.31, 10.42], [4.09, 6.03, 3.92], [1.27, 2.59, 5.8], [3.06, 3.52, 7.06], [8.87, 1.58, 9.4], [10.26, 1.36, 11.94], [2.5, 4.64, 2.73], [3.74, 8.33, 10.66], [2.96, 2.63, 9.18], [9.49, 2.09, 4.68], [0.29, 0.47, 7.82], [3.93, 10.77, 9.03], [7.23, 7.74, 0.57]]}}, "density": {"method": "It's an input.", "g_per_cm3": 2.07}, "pressure": {"method": "The static pressure at that density, in r²SCAN+rVV10 by our DFT code.", "known_error": "It was within 1.5 GPa of VASP's in 19 films. It depends on the quench, and isn't a prediction of a deposited film's stress.", "gpa": 1.9}, "thermal_conductivity": {"method": "Calculated by the harmonic theory of Allen and Feldman, in r²SCAN+rVV10 without spin, by our plane-wave PAW DFT code. That relaxed the cell's atoms again at its volume, to 0.003 eV/Å, and found its force constants by perturbation theory, at 500 eV and the k-point (¼, ¼, ¼). They were interpolated to 4×4×4 wavevectors, with the long-ranged forces of the Born charges. A mode's diffusivity sums its couplings to the others by the heat flux, and we gave that sum's delta function a Gaussian's standard deviation of 1.3 meV, which is four spacings of the lower half of the modes. The modes have Bose–Einstein statistics, and the structure is frozen at every temperature. Anharmonicity, the long free paths of sound waves, any electrons' heat and a film's interfaces are left out.", "known_error": "It failed its check, and can read far too low. For 17 films of silicon nitride, silicon and carbon at room temperature, it gave a median 0.7 of the measured value, and 0.4 to 1.0 for eight in ten. It told them apart no better than one constant does. Hydrogenated silicon came out at a third of the measured value, and a bulk diamond-like carbon at under a tenth. Three carbon films read 0.8 to 1.5 at room temperature, and 0.4 to 0.9 at 100 K.", "at_300_k_w_per_m_k": 0.571, "along_x_y_and_z_at_300_k_w_per_m_k": [0.5, 0.48, 0.733], "by_temperature_w_per_m_k": {"100 K": 0.316, "150 K": 0.419, "200 K": 0.487, "250 K": 0.535, "300 K": 0.571, "400 K": 0.619, "500 K": 0.647, "600 K": 0.665}}, "dielectric_response": {"method": "Perturbation theory in r²SCAN+rVV10 by our DFT code, on a shifted 2×2×2 mesh, with the ions' part from the harmonic modes at Γ. One soft mode can dominate that part in a cell.", "known_error": "These weren't checked against measurements, and defect levels in a quenched cell's gap can inflate them. In 16 cells the electronic constant was a median 7% above that of a method in VASP, and the static one 11%.", "electronic_dielectric_constant": 7.3, "static_dielectric_constant": 9.87, "mean_born_charges_e": {"H": -0.56, "N": -2.85, "Si": 1.43}}, "run_times": ["r²SCAN+rVV10 relaxation, perturbation theory with a field and Allen–Feldman sums in our DFT code (142 atoms): 3,028 s on 16 vCPUs (AMD EPYC)."]}